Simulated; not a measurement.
{"material": "amorphous In₄₁Sn₂₃Ga₁₉W₁₇ oxide", "nominal_atomic_percent": {"Ga": 6.62, "In": 14.29, "O": 65.16, "Sn": 8.01, "W": 5.92}, "how_its_cells_were_made": "The learned potential PET-MAD-S 1.6 cooled 6 melts of about 100 atoms (starting temperature 2900 to 4000 K) at 65 to 220 K/ps, with its pressure corrected to DFT's, to 45% of their starting temperature, and then to 300 K in a few ps. VASP, in r²SCAN+rVV10 without spin, then relaxed each glass's atoms and volume at 0 K. Springs kept the hot anions from pairing. So fast a quench leaves more disorder than a real glass has, and the composition may really crystallise or unmix.", "cell": "Number 3 of 6. One cell's values scatter about the glass's.", "atoms_in_the_cell": {"Ga": 7, "In": 15, "O": 67, "Sn": 8, "W": 6}, "structure": {"method": "A learned potential's quench, last relaxed in r²SCAN+rVV10 by our DFT code.", "cubic_cell_side_angstrom": 11.076, "positions_angstrom": {"Ga": [[4.03, 9.07, 6.24], [3.91, 3.39, 1.56], [10.89, 1.61, 6.9], [2.81, 2.56, 6.15], [3.16, 5.63, 5.67], [7.92, 7.08, 6.81], [1.75, 4.22, 3.5]], "In": [[7.5, 0.29, 1.56], [10.3, 0.6, 10.45], [10.39, 9.47, 6.55], [1.6, 1.35, 1.13], [8.93, 5.12, 9.31], [1.77, 9.01, 1.02], [1.98, 10.94, 8.7], [5.03, 1.3, 3.99], [1.65, 7.34, 7.73], [8.51, 1.15, 4.86], [6.95, 3.79, 1.57], [9.77, 4.65, 5.57], [10.11, 9.98, 2.69], [7.02, 9.55, 5.02], [0.95, 3.71, 8.56]], "O": [[3.42, 11.01, 3.83], [0.46, 1.39, 8.65], [10.73, 3.43, 6.96], [6.76, 5.36, 2.96], [5.61, 9.63, 7.18], [10.48, 1.06, 3.69], [1.03, 10.65, 2.22], [0.21, 6.07, 1.56], [3.7, 9.84, 0.8], [0.16, 7.57, 6.19], [6.75, 7.48, 8.21], [1.99, 2.17, 3.06], [5.57, 10.92, 2.15], [8.29, 10.55, 3.57], [1.38, 1.42, 5.88], [8.61, 7.21, 1.56], [4.98, 8.94, 4.65], [6.01, 10.11, 9.9], [3.92, 0.53, 9.21], [10.82, 4.56, 10.03], [2.37, 4.43, 1.71], [0.67, 9.86, 4.9], [1.26, 10.86, 10.68], [10.69, 8.02, 3.13], [9.26, 10.68, 0.91], [8.77, 3.12, 4.6], [10.86, 8.64, 0.44], [10.81, 2.18, 0.89], [2.9, 3.87, 4.95], [4.4, 6.1, 4.36], [0.68, 9.18, 8.31], [5.06, 4.66, 0.85], [7.1, 8.11, 3.55], [2.16, 5.35, 7.49], [9.65, 0.37, 6.48], [7.54, 4.04, 10.6], [2.83, 2.9, 7.94], [8.46, 8.75, 6.29], [3.12, 10.54, 6.92], [9.09, 4.55, 1.9], [3.52, 1.83, 0.59], [11.03, 4.08, 3.73], [4.33, 5.92, 9.59], [2.89, 7.66, 6.06], [0.76, 7.03, 9.61], [3.87, 8.41, 8.78], [6.52, 0.51, 5.27], [6.37, 1.54, 0.02], [5.23, 2.85, 2.72], [9.24, 6.16, 4.24], [5.83, 7.66, 10.74], [2.58, 7.05, 0.42], [6.71, 6.45, 5.6], [2.46, 8.46, 2.97], [1.67, 5.94, 4.43], [9.15, 5.83, 7.29], [2.43, 4.28, 10.0], [8.73, 1.69, 9.72], [7.82, 3.64, 8.12], [4.99, 7.52, 2.23], [5.25, 3.35, 9.18], [6.53, 1.25, 8.22], [9.12, 7.21, 9.75], [9.63, 9.89, 9.3], [4.56, 4.98, 7.0], [4.44, 1.77, 6.0], [8.04, 2.13, 2.28]], "Sn": [[4.75, 0.33, 11.06], [1.18, 7.86, 4.43], [1.29, 5.49, 0.05], [1.43, 0.48, 4.07], [4.49, 6.51, 0.56], [9.92, 2.79, 2.68], [4.26, 9.38, 2.79], [4.93, 0.46, 7.42]], "W": [[10.45, 8.37, 9.81], [3.98, 4.46, 8.6], [7.2, 2.52, 9.36], [9.68, 6.26, 2.47], [6.06, 6.66, 3.9], [5.6, 8.5, 9.16]]}}, "density": {"method": "The volume that VASP's r²SCAN+rVV10 gave after the learned potential's quench.", "known_error": "It was 4% from the measured density (root mean square) in 45 oxide glasses and dense films.", "g_per_cm3": 6.52}, "thermal_conductivity": {"method": "Calculated by the harmonic theory of Allen and Feldman, in r²SCAN+rVV10 without spin, by our plane-wave PAW DFT code. That relaxed the cell's atoms again at its volume, to 0.003 eV/Å, and found its force constants by perturbation theory, at 500 eV and Γ. They were interpolated to 4×4×4 wavevectors, with the long-ranged forces of the Born charges. A mode's diffusivity sums its couplings to the others by the heat flux, and we gave that sum's delta function a Gaussian's standard deviation of 0.99 meV, which is four spacings of the lower half of the modes. The modes have Bose–Einstein statistics, and the structure is frozen at every temperature. Anharmonicity, the long free paths of sound waves, any electrons' heat and a film's interfaces are left out.", "known_error": "It usually reads low, and it failed its check on films. For about 55 bulk oxide glasses at room temperature, it gave a median 0.8 of the measured value, and 0.65 to 1.1 for eight in ten. About a quarter of those were measured as diffusivities, which we multiplied by our own heat capacities. For 19 oxide and nitride films the median was 0.8 too, but that range was 0.5 to 1.6, and it predicted the changes between one laboratory's films no better than assuming none. In–Zn and In–Ga–Zn oxides read 0.45 to 0.75, and no oxide of Hf or Zr could be checked. Other temperatures are nearly unchecked, and the cold values can be much lower still, as Si₃N₄'s was at 100 K.", "at_300_k_w_per_m_k": 0.679, "along_x_y_and_z_at_300_k_w_per_m_k": [0.686, 0.717, 0.636], "by_temperature_w_per_m_k": {"100 K": 0.391, "150 K": 0.508, "200 K": 0.587, "250 K": 0.641, "300 K": 0.679, "400 K": 0.727, "500 K": 0.754, "600 K": 0.77}}, "dielectric_response": {"method": "Perturbation theory in r²SCAN+rVV10 by our DFT code, on a shifted 2×2×2 mesh, with the ions' part from the harmonic modes at Γ. One soft mode can dominate that part in a cell.", "known_error": "These weren't themselves checked against measurements. In 356 oxide cells both constants were a median 2% above those of a method in VASP, whose static constant erred by about 25% against measured oxides. That one was 1.6 to 1.8 times too high for five of nine films with much La or Zr, and only 0.4 to 0.6 of the four highest measured constants, those of Nb₂O₅, SrTa₂O₆, LaLuO₃ and a bismuth borate.", "electronic_dielectric_constant": 4.1, "static_dielectric_constant": 15.1, "mean_born_charges_e": {"Ga": 3.07, "In": 3.33, "O": -2.06, "Sn": 4.18, "W": 5.53}}, "notes_on_the_results": {"remarks": ["1 of the 6 melts showed Bragg peaks at first, and ended amorphous only when cooled again, faster."]}, "run_times": ["r²SCAN+rVV10 relaxation, perturbation theory with a field and Allen–Feldman sums in our DFT code (103 atoms): 661 s on 16 vCPUs (AMD EPYC)."]}